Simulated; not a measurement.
{"film": "IrSi", "face": "IrSi(011)", "precursor": "IrF6", "co_reactants": ["SiH2Cl2"], "about": "A calculated cycle of thermal atomic layer deposition (ALD), in growth on one face of the film itself, so it says nothing of nucleation on another material. Its values are calculated, and use a measurement only where they say so. The precursor and the process may never have been tried, and volatility wasn't calculated. * marks an adsorbed species, (g) a gas and (s) a solid. Formulas show which atoms are joined, and no multiple bonds.", "caveat": "In rev-vdW-DF2's tests of this slab with Cl, CO and an adatom, a finer k-mesh than the energies' moved an energy of adsorption by up to 0.03 eV (1.6%), and more held layers by 0.07 eV (4.1%), where the percentages are of those energies' mean size.", "series": ["Thermal ALD on IrSi(011) with SiH2Cl2, in which the metal's precursor changes", "Thermal ALD on IrSi(011) from IrF6, in which the co-reactant changes", "Thermal ALD from IrF6 and SiH2Cl2, in which the film or its face changes"], "conditions": "IrF6 at 10 Pa for 2 s, then SiH2Cl2 at 100 Pa for 10 s, each followed by 5 s in vacuum.", "method": {"slab": "The slab was cut from the crystal at rev-vdW-DF2's lattice (a = 5.556, b = 3.295, c = 6.265 Å), and is 7.4 Å thick, with its lowest 50% of atoms held and Si outermost. In rev-vdW-DF2 it had the lowest surface energy, by only 1 to 3%, of 38 endings of 9 low-index faces that aren't polar, each in its smallest cell, at chemical potentials midway between those of the film's equilibria with its two neighbouring solids.", "dft": "Plane-wave PAW DFT in our DFT code. Each adsorbed fragment and each step was calculated alone on a slab about 11 to 14 Å wide. Learned potentials proposed poses and paths, and rev-vdW-DF2 gave the structures and the adsorbates' harmonic vibrations. r²SCAN+rVV10, optB88-vdW and RPBE are single points on those. optB88-vdW is close kin to rev-vdW-DF2, so their agreement shows little. RPBE has no dispersion, and can leave a molecule unbound on those structures, which acts as a false barrier to its landing, so its kinetics means little for bulky precursors.", "network": "The steps were listed by rule: the loss of each ligand, the scissions of small fragments, chosen transfers of H and of ligands, and the ways to volatile products. A step outside that list may be faster. A metal complex or silane that any of our cycles doses is taken only in the pose in which it lands, even where a step makes it on the face. Some have a form that is lower by 0.2 to about 2 eV, so such a step can be far too slow.", "rates": "Harmonic transition-state theory, on the adsorbates' own modes less a saddle's lowest, with those under 50 cm⁻¹ raised to that, and ideal gases with their full entropy. There's no tunnelling, and equivalent paths count once. Diffusion and a molecule's landing in its adsorbed state are assumed to have no barrier. An atom joins or leaves a solid, with no barrier, as a bare adatom. On a flat face a lone one usually lies well above the solid, so the last ligand may leave more easily at a real step or island. A metal atom can also do so with one of the face's O, as at a kink, and in a further run with one halogen. Either can give etching, which may or may not be real. Where DFT's layers of a compound film's own elements, or of Al or Zn, gather into islands, atoms also pass straight between those and the solids, which can speed etching as well as growth, though a step's values are a lone adatom's. Other atoms first have to leave theirs.", "simulation": "Our own mean-field rate equations, with 15 sites a nm² and nothing fitted to measurements, ran from the clean face for up to 100 cycles. Residues can go on building up for thousands, so even a growth that isn't marked as still changing may later fall, or stop. By-products never return, one with a metal, Si or B but no C or H leaves no faster than its vapour pressure in that functional allows (where it isn't also a reactant, and the calculated solids and 100 Pa of O2 can make it up; RPBE's is often many powers of ten above the others', and can give false etching), and the face keeps its structure. In a cycle, residues stay on top and block the face, and a solid that their chemical potentials favour is only noted. The precursor was also run by itself, on the steps that all its cycles on this face share, and once more with its metal's carbides, nitrides, oxides and phosphides free to grow and one atomic layer of the film within reach. Any carbon of its own can also become graphite, with no barrier, in a third such run, and in no other. In those three its own O, and its N except on a nitride, are crowded as its other fragments are. No other solid has a surface of its own, so the model can miss the growth of an oxide that ends a real window. The cycles ended sooner only where they repeated exactly, or were very slow to integrate. Any others are marked as still changing if their deposit varied by over 5% plus 0.005 atoms a nm² in the last 30, unless they swing. A swing's mean can depend on the time steps. The metal and each calculated compound of the film's two elements can grow, with no barrier to nucleation or to mixing, though a bare metal atom reaches a compound only through its pure solid, and one atomic layer of the earlier film can react in each cycle, or in the whole of a reactant's run by itself. Many windows rest on that depth. Si or B that nothing takes up stays adsorbed, so its dose limits itself by assumption. Bare foreign adatoms that are under 1e-20 a site name no solid, unless the face also holds islands of them, or bare carbon chains. A gas whose solids weren't calculated is assumed to have another halide's vapour pressure: IrCl3 takes IrI3's. In rev-vdW-DF2 at 300 °C, 37 pairs of one metal's like chlorides, bromides and iodides, of which at least one was under 100 Pa, differed by a mean 0.8 powers of ten (6% of the free energy of vaporisation), and Mo's and Rh's fluorides by up to 4.", "crowding": "A fragment's binding weakens as in DFT's layers of it, or of one with the same two or more atoms other than H, and steeply beyond the densest, which a small cell can make too sharp for a large ligand. Any other, and NH3, is raised by the layer's spreading pressure times its van der Waals footprint, and if it's volatile by at most its binding. Any attraction in DFT's layers is left out, unless single atoms gather into islands. A gas with a calculated vapour pressure counts as volatile above 1e-4 Pa, a sharp switch that can itself start or stop the growth. Only this cycle's own layers lend their curves, so another cycle on this face may crowd the same fragment differently. A molecule that may lie on top of the layer takes almost no room, so one that evaporates slowly can pile up past a layer. A metal complex's saddle is raised as its reactants are, and any other by the mean of its two sides. There are no hydrogen bonds between unlike species, so NH3 and H2O are hindered too much. In 5678 of our rev-vdW-DF2 calculations of a fragment or a saddle in a layer of another, made after this rule was chosen, the mean rise was 0.52 eV, and 0.80 eV by this rule, whose mean error was 0.50 eV (77% of the rises' mean size). 40% of those layers were of O, CO, Cl or F, and 75% on pure metals. A full layer can jam, since a step's products need their whole size in it, which can give a false lack of growth. Growth can be very sensitive to those sizes: making one residue 7% smaller cut one cycle's a hundredfold, and giving fragments that differ only in H their own sizes, in place of one, moved some onsets by over 200 K, in several functionals alike. The model also assumes that H crowds only H, that bare metal atoms crowd only each other, that a co-reactant's own O, N, halogen, Si, B, Al or Zn species crowd only each other (but for O beside a halide or oxide precursor), and that all the rest crowd each other. In DFT's layers those groups do crowd each other. The assumption stands in for a real layer's defects and for reactions on top of it, so the groups' amounts can add up to more than a real face holds. One further run has a single group."}, "checks_against_measurements": ["This model missed our pass mark against published processes (70% of each outcome right, and temperatures within 50 K, better than guessing their median and 75% in order). So did an earlier version, whose cases guided its changes. It ran at its own doses, on flat faces, and is fitted to no case, but wasn't built blind to any. Growth counted, self-limited or not, at any temperature that the paper tried, unless one foreign solid stayed favoured. The figures are rev-vdW-DF2's. Its new cases are too few for a pass. Of 6 processes that grew the metal, it grew it in 3, but all of those are just old cases with one more dose. In 6 that grew an oxide or a nitride, it grew no metal, but nothing else either. For 7 precursors, its temperatures of decomposition were a mean 219 K from the published ones (42% of the absolute temperature; +162 K with its sign), or 120 K (23%; +40 K) if their carbon can become graphite, against 85 K for guessing their median. Many of the published ones are only upper bounds, and one is disputed. On the old cases, which are no test of the changes, it grew the metal in 19 of the 24 that did (RPBE in 4, and rev-vdW-DF2 in 2 if every adsorbate crowds every other), and wrongly in 3 of the 11 that didn't. It was off by 78 K (16%; +58 K) in 18 lowest reported temperatures of growth, against 47 K for guessing, and by 267 K (50%; +255 K) in 8 of decomposition, or 126 K (24%; +37 K) with graphite, against 86 K. Temperatures outside 50 to 650 °C count as those ends, and without graphite 9 of the 15 precursors didn't decompose below 650 °C. Most of the processes that grew the metal burn the ligands of Ru, Rh or Ir, and none confirms the model's growth from a chloride, or of a silicide or an aluminide.", "Against the tabulated enthalpies of 26 whole reactions of 12 precursors (halides, carbonyls and RuO₄), for each molecule of precursor, the mean absolute error was 1.57 eV (47% of the mean size) in rev-vdW-DF2, 1.59 (47%) in r²SCAN+rVV10, 1.94 (57%) in optB88-vdW and 1.76 (52%) in RPBE. Every one was too far uphill in every method, so the methods' spread doesn't show this error. VASP repeated three of them in all but RPBE, and was a further 0.05 to 0.36 eV uphill (2% to 13% of the error). In rev-vdW-DF2, 93 differences between them of over 0.3 eV (5.1 on average) were 15% off, and 95% had the right sign. So rev-vdW-DF2 missed our pass mark (0.5 eV and 15%). For 3 that burn two precursors' ligands, the mean absolute error was 5.53 eV (8.9% of the mean size) in rev-vdW-DF2, 4.46 (7.1%) in r²SCAN+rVV10, 5.67 (9.1%) in optB88-vdW and 4.88 (7.8%) in RPBE. So rev-vdW-DF2 missed our pass mark (the same).", "Against 15 barriers of small molecules on Ru, Rh, Ir and NiAl, derived from measurements (three are those of functionals that match molecular beams, one of them RPBE), the mean absolute error was 0.41 eV (46% of the mean size) in rev-vdW-DF2, 0.50 (55%) in r²SCAN+rVV10, 0.35 (39%) in optB88-vdW and 0.16 (18%) in RPBE. On average rev-vdW-DF2 put the 7 from the gas 0.56 eV (77%) too low, the 5 splittings on the surface 0.29 eV (31%) too low and the 3 recombinations 0.28 eV (22%) too high. In rev-vdW-DF2, 29 differences between them of over 0.2 eV (0.87 on average) were 58% off, and 86% had the right sign. So rev-vdW-DF2 missed our pass mark (0.2 eV and 25%, with differences under 50% off and 85% right in sign). RPBE met it. Trends between faces are barely tested. No measured case had a halogen, a precursor or a large ligand, or was on Mo or a silicide.", "Against 9 binding energies of H, O and small molecules on Ru, Rh and Ir, derived from measurements, the mean absolute error was 0.33 eV (29% of the mean size) in rev-vdW-DF2, 0.49 (43%) in r²SCAN+rVV10, 0.33 (29%) in optB88-vdW and 0.29 (25%) in RPBE. In rev-vdW-DF2, all of them were too strong. RPBE's error is mostly that of NH₃ and two alkanes, which it binds too weakly or not at all. In rev-vdW-DF2, 7 differences between them of over 0.2 eV (0.61 on average) were 25% off, and 100% had the right sign. So rev-vdW-DF2 missed our pass mark (0.2 eV and 25%, with differences under 50% off and 85% right in sign). Trends between faces are barely tested. No measured case had a halogen, a precursor or a large ligand, or was on Mo or a compound."], "this_network": {"fragments": 49, "steps": {"with a saddle": 49, "with no saddle on their lowest proposed path": 10, "with an estimated top": 6, "dropped, since a fragment of theirs falls apart by itself": 2, "left out for want of a value": 2}, "layers": 9, "left_out": ["IrF6* + H* → IrF5* + HF*", "IrF6* + SiH3* → IrF5* + SiH3F*"]}, "how_steps_are_given": "Each functional's list is the reaction energy and the barrier (electronic, in eV), and log10 of the rate constant per second at 200, 300 and 400 °C. All are for the bare face, and count from reactants that lie apart, so crowding changes them. A rate is the constant times each reactant's coverage, and a landing's is for one site at its dose's pressure. The bonds and the prefactor are rev-vdW-DF2's, and the prefactor goes with the electronic barrier at 300 °C. The lists of fastest steps rank only scissions, chosen transfers and desorption, and not additions or most other reverse steps, which may be faster.", "cycle": {"simulation": "rev-vdW-DF2's at 400 °C", "outcome": "self-limited growth, off the film's composition; a dose converts or removes nearly all of the main solid within reach, so the amounts may depend on that assumed depth", "its last cycle's balance for each Ir atom, to two figures, without traces but with side reactions, which an endless supply of gas can make huge": "7.2 IrF6(g) + 5.1 SiH2Cl2(g) → 0.31 Ir3Si(s) + 0.043 IrSi(s) + 6.1 IrF4(g) + 4.4 SiF4(g) + 0.31 SiCl2(g) + 9.6 HCl(g) + 0.61 HF(g)", "doubt": "For its gases to leave at 400 °C, the model's crowding has to weaken their binding: IrF4's by at least 2.0 eV. On a real face they may stay, or react in another way.", "route": "One closed route along that cycle's net flows, for one unit of Ir3Si. Others run beside it, so its net reaction needn't be the balance.", "net": {"reaction": "3 IrF6(g) + 11/2 SiH2Cl2(g) → Ir3Si(s) + 9/2 SiF4(g) + 11 HCl(g)", "electronic energy, and free energy at 200, 300 and 400 °C with each gas at 1 bar, in eV": {"rev-vdW-DF2": [-34.04, -38.12, -38.93, -39.75], "r²SCAN+rVV10": [-35.22, -39.3, -40.12, -40.94], "optB88-vdW": [-33.29, -37.37, -38.18, -39.0], "RPBE": [-32.36, -36.44, -37.26, -38.08]}, "agreement": "The functionals agree on the sign at 300 °C, where they differ by up to 2.86 eV, or 7% of its mean size.", "by_other_methods": {"about": "Enthalpy at 298 K, partly from measurement. The gases and the solid's free atoms are in each method, in Gaussians, with rev-vdW-DF2's vibrations. The atoms condense by their elements' measured enthalpies of sublimation (CRC Handbook, 2000), and a compound forms from its elements in rev-vdW-DF2. It has no spin–orbit coupling, whose lowering of a heavy atom would put deposition further downhill. No rate or simulation uses it. Against the tabulated enthalpies of 12 reductions of gaseous halides and oxides by H₂, the mean absolute error was 0.46 eV (20% of the mean size) in ωB97M-V, 0.55 (23%) in ωB97M(2) and 0.35 (15%) in CCSD(T). So ωB97M-V missed our pass mark (0.5 eV and 15%). On the 26 reactions by which the slabs' methods were checked, the mean absolute error was 0.72 eV (21% of the mean size) in ωB97M-V, 0.85 (25%) in ωB97M(2) and 0.32 (9.4%) in CCSD(T). On the 3 that burn ligands, the mean absolute error was 1.68 eV (2.7% of the mean size) in ωB97M-V, 1.68 (2.7%) in ωB97M(2) and 0.32 (2.1%) in CCSD(T) (on the 1 that gave a value). No scored case had Rh or Ir.", "enthalpy_at_25_°C_eV": {"CCSD(T)": -41.46, "ωB97M-V": -39.42, "ωB97M(2)": -38.19}}}, "doses": [{"dose": "IrF6", "sum": "9/2 Ir3Si(s) + 3 IrF6(g) → 33/2 Ir(s) + 9/2 SiF4(g)", "steps": [{"step": "IrF6(g) → IrF6*", "times": "3", "rev-vdW-DF2": [-4.36, 0.0, 3.7, 3.6, 3.6], "r²SCAN+rVV10": [-4.87, 0.0, 3.7, 3.6, 3.6], "optB88-vdW": [-4.59, 0.0, 3.7, 3.6, 3.6], "RPBE": [-3.42, 0.0, 3.7, 3.6, 3.6]}, {"step": "IrF6* → IrF5* + F*", "times": "3", "rev-vdW-DF2": [-2.66, 0.15, 11.0, 11.2, 11.4], "r²SCAN+rVV10": [-2.9, 0.21, 10.3, 10.7, 10.9], "optB88-vdW": [-2.6, 0.15, 10.9, 11.2, 11.4], "RPBE": [-2.27, 0.3, 9.3, 9.8, 10.2], "bonds_at_the_saddle": "Ir–F 2.05 Å", "log10_prefactor": 12.5}, {"step": "IrF5* → IrF4* + F*", "times": "3", "rev-vdW-DF2": [-1.96, 0.19, 11.0, 11.4, 11.6], "r²SCAN+rVV10": [-2.11, 0.17, 11.2, 11.6, 11.8], "optB88-vdW": [-1.98, 0.17, 11.3, 11.6, 11.8], "RPBE": [-1.95, 0.13, 11.7, 12.0, 12.1], "bonds_at_the_saddle": "Ir–F 2.60 Å", "log10_prefactor": 13.1}, {"step": "IrF4* → IrF3* + F*", "times": "3", "note": "Its lowest proposed path had no saddle. Any further barrier is the height of a pose on that path over the lowest one.", "rev-vdW-DF2": [-1.47, 0.0, 13.0, 13.1, 13.1], "r²SCAN+rVV10": [-1.49, 0.0, 13.0, 13.1, 13.1], "optB88-vdW": [-1.32, 0.0, 13.0, 13.1, 13.1], "RPBE": [-1.79, 0.0, 13.0, 13.1, 13.1], "log10_prefactor": 13.1}, {"step": "IrF3* → IrF2* + F*", "times": "3", "note": "In DFT further bonds parted beyond its top.", "rev-vdW-DF2": [-0.98, 0.13, 12.0, 12.2, 12.3], "r²SCAN+rVV10": [-0.96, 0.2, 11.1, 11.5, 11.8], "optB88-vdW": [-0.93, 0.12, 12.0, 12.2, 12.4], "RPBE": [-1.18, 0.1, 12.2, 12.4, 12.5], "bonds_at_the_saddle": "Ir–F 2.24 Å", "log10_prefactor": 13.3}, {"step": "IrF2* → IrF* + F*", "times": "3", "note": "Its lowest proposed path had no saddle. Any further barrier is the height of a pose on that path over the lowest one.", "rev-vdW-DF2": [-2.05, 0.0, 13.0, 13.1, 13.1], "r²SCAN+rVV10": [-1.99, 0.0, 13.0, 13.1, 13.1], "optB88-vdW": [-2.15, 0.0, 13.0, 13.1, 13.1], "RPBE": [-1.81, 0.0, 13.0, 13.1, 13.1], "log10_prefactor": 13.1}, {"step": "IrF* → Ir* + F*", "times": "3", "rev-vdW-DF2": [-1.06, 6.4, 7.3, 8.0], "r²SCAN+rVV10": [-1.17, 0.41, 7.6, 8.4, 8.9], "optB88-vdW": [-1.05, 0.51, 6.5, 7.5, 8.1], "RPBE": [-0.99, 0.46, 7.0, 7.9, 8.5], "bonds_at_the_saddle": "Ir–F 2.67 Å", "log10_prefactor": 12.0}, {"step": "Ir* → Ir(s)", "times": "3", "reaction_energy_eV": {"rev-vdW-DF2": -1.2, "r²SCAN+rVV10": -1.33, "optB88-vdW": -1.1, "RPBE": -1.08}}, {"step": "Ir3Si(s) → 3 Ir(s) + Si*", "times": "9/2", "reaction_energy_eV": {"rev-vdW-DF2": 0.91, "r²SCAN+rVV10": 1.09, "optB88-vdW": 0.86, "RPBE": 0.95}}, {"step": "Si* + F* → SiF*", "times": "9/2", "rev-vdW-DF2": [0.19, 0.79, 4.3, 5.7, 6.7], "r²SCAN+rVV10": [0.22, 0.97, 2.4, 4.2, 5.4], "optB88-vdW": [0.18, 0.73, 4.9, 6.3, 7.2], "RPBE": [0.13, 0.94, 2.7, 4.4, 5.6], "bonds_at_the_saddle": "F–Si 1.75 Å", "log10_prefactor": 12.7}, {"step": "SiF* + F* → SiF2*", "times": "9/2", "rev-vdW-DF2": [-0.13, 0.31, 9.1, 9.7, 10.1], "r²SCAN+rVV10": [-0.2, 0.36, 8.7, 9.3, 9.8], "optB88-vdW": [-0.16, 0.27, 9.6, 10.1, 10.4], "RPBE": [0.02, 0.48, 7.4, 8.3, 8.9], "bonds_at_the_saddle": "F–Si 2.27 Å", "log10_prefactor": 12.5}, {"step": "SiF2* + F* → SiF3*", "times": "9/2", "rev-vdW-DF2": [0.47, 0.65, 5.5, 6.7, 7.5], "r²SCAN+rVV10": [0.55, 0.71, 4.9, 6.2, 7.1], "optB88-vdW": [0.4, 0.65, 5.5, 6.7, 7.5], "RPBE": [0.51, 0.77, 4.2, 5.6, 6.6], "bonds_at_the_saddle": "Si–F 1.93 Å", "log10_prefactor": 12.4}, {"step": "SiF3* + F* → SiF4*", "times": "9/2", "rev-vdW-DF2": [1.31, 1.9, -7.5, -3.9, -1.5], "r²SCAN+rVV10": [1.52, 2.03, -8.9, -5.1, -2.5], "optB88-vdW": [1.25, 1.89, -7.4, -3.9, -1.4], "RPBE": [0.99, 1.91, -7.6, -4.0, -1.5], "bonds_at_the_saddle": "Si–F 1.70 Å", "log10_prefactor": 12.7}, {"step": "SiF4* → SiF4(g)", "times": "9/2", "rev-vdW-DF2": [0.24, 0.24, 12.8, 13.0, 13.1], "r²SCAN+rVV10": [0.33, 0.33, 11.8, 12.2, 12.5], "optB88-vdW": [0.31, 0.31, 12.0, 12.4, 12.6], "RPBE": [-0.1, 0.0, 13.0, 13.1, 13.1], "log10_prefactor": 15.1}]}, {"dose": "SiH2Cl2", "sum": "33/2 Ir(s) + 11/2 SiH2Cl2(g) → 11/2 Ir3Si(s) + 11 HCl(g)", "steps": [{"step": "SiH2Cl2(g) → SiH2Cl2*", "times": "11/2", "rev-vdW-DF2": [-0.44, 0.0, 4.9, 4.9, 4.8], "r²SCAN+rVV10": [-0.51, 0.0, 4.9, 4.9, 4.8], "optB88-vdW": [-0.49, 0.0, 4.9, 4.9, 4.8], "RPBE": [0.24, 0.24, -1.1, -0.4, 0.1]}, {"step": "SiH2Cl2* → SiHCl2* + H*", "times": "11/2", "rev-vdW-DF2": [-1.63, 0.04, 11.9, 12.0, 12.0], "r²SCAN+rVV10": [-1.97, 0.01, 12.2, 12.2, 12.2], "optB88-vdW": [-1.38, 0.09, 11.3, 11.5, 11.6], "RPBE": [-1.35, 0.13, 10.9, 11.1, 11.3], "bonds_at_the_saddle": "Si–H 1.57 Å", "log10_prefactor": 12.3}, {"step": "SiHCl2* → SiCl2* + H*", "times": "11/2", "rev-vdW-DF2": [-0.29, 0.45, 8.6, 9.4, 9.9], "r²SCAN+rVV10": [-0.38, 0.48, 8.2, 9.1, 9.7], "optB88-vdW": [-0.28, 0.39, 9.1, 9.9, 10.4], "RPBE": [-0.27, 0.43, 8.7, 9.5, 10.1], "bonds_at_the_saddle": "Si–H 3.04 Å", "log10_prefactor": 13.3}, {"step": "SiCl2* → SiCl* + Cl*", "times": "11/2", "rev-vdW-DF2": [-0.03, 0.36, 9.1, 9.8, 10.2], "r²SCAN+rVV10": [-0.03, 0.39, 8.7, 9.4, 10.0], "optB88-vdW": [0.01, 0.38, 8.9, 9.6, 10.1], "RPBE": [-0.24, 0.28, 9.9, 10.4, 10.8], "bonds_at_the_saddle": "Si–Cl 3.60 Å", "log10_prefactor": 12.9}, {"step": "SiCl* → Cl* + Si*", "times": "11/2", "rev-vdW-DF2": [-0.21, 0.41, 8.2, 9.0, 9.5], "r²SCAN+rVV10": [-0.24, 0.5, 7.3, 8.2, 8.8], "optB88-vdW": [-0.2, 0.36, 8.8, 9.5, 9.9], "RPBE": [-0.13, 0.58, 6.4, 7.5, 8.2], "bonds_at_the_saddle": "Si–Cl 2.14 Å", "log10_prefactor": 12.6}, {"step": "3 Ir(s) + Si* → Ir3Si(s)", "times": "11/2", "reaction_energy_eV": {"rev-vdW-DF2": -0.91, "r²SCAN+rVV10": -1.09, "optB88-vdW": -0.86, "RPBE": -0.95}}, {"step": "Cl* + H* → HCl*", "times": "11", "rev-vdW-DF2": [1.39, 1.47, -1.6, 1.0, 2.8], "r²SCAN+rVV10": [1.67, 1.75, -4.6, -1.4, 0.7], "optB88-vdW": [1.33, 1.43, -1.2, 1.3, 3.1], "RPBE": [1.32, 1.55, -2.4, 0.3, 2.2], "bonds_at_the_saddle": "Cl–H 1.55 Å", "log10_prefactor": 13.9}, {"step": "HCl* → HCl(g)", "times": "11", "rev-vdW-DF2": [0.34, 0.34, 10.9, 11.4, 11.7], "r²SCAN+rVV10": [0.39, 0.39, 10.3, 10.9, 11.4], "optB88-vdW": [0.36, 0.36, 10.6, 11.2, 11.6], "RPBE": [0.0, 0.0, 13.0, 13.1, 13.1], "log10_prefactor": 14.4}]}]}, "competing_reactions": {"fastest_steps_of_each_reactant_and_ligand": {"IrF6*": [{"step": "IrF6* → IrF5* + F*", "values": "as above"}, {"step": "IrF6* + Si* → IrF5* + SiF*", "note": "Its top isn't a converged saddle, but is held where a learned potential's was. In DFT further bonds parted beyond its top.", "rev-vdW-DF2": [-2.47, 0.33, 9.2, 9.8, 10.2], "r²SCAN+rVV10": [-2.68, 0.45, 7.9, 8.7, 9.3], "optB88-vdW": [-2.41, 0.33, 9.2, 9.8, 10.2], "RPBE": [-2.14, 0.33, 9.1, 9.7, 10.2], "log10_prefactor": 12.7}, {"step": "IrF6* → IrF6(g)", "rev-vdW-DF2": [4.36, 4.36, -29.9, -22.0, -16.4], "r²SCAN+rVV10": [4.87, 4.87, -35.3, -26.4, -20.2], "optB88-vdW": [4.59, 4.59, -32.4, -24.0, -18.2], "RPBE": [3.42, 3.42, -19.9, -13.7, -9.4], "log10_prefactor": 16.4}], "SiH2Cl2*": [{"step": "SiH2Cl2* → SiH2Cl* + Cl*", "note": "Its lowest proposed path had no saddle. Any further barrier is the height of a pose on that path over the lowest one. In DFT further bonds parted beyond its top.", "rev-vdW-DF2": [-1.77, 0.02, 13.0, 13.1, 13.1], "r²SCAN+rVV10": [-2.05, 0.03, 12.8, 13.0, 13.1], "optB88-vdW": [-1.59, 0.01, 13.0, 13.1, 13.1], "RPBE": [-1.56, 0.0, 13.0, 13.1, 13.1], "log10_prefactor": 13.3}, {"step": "SiH2Cl2* → SiH2Cl2(g)", "rev-vdW-DF2": [0.44, 0.44, 11.6, 12.3, 12.8], "r²SCAN+rVV10": [0.51, 0.51, 10.9, 11.7, 12.2], "optB88-vdW": [0.49, 0.49, 11.2, 11.9, 12.4], "RPBE": [-0.24, 0.0, 13.0, 13.1, 13.1], "log10_prefactor": 16.2}, {"step": "SiH2Cl2* → SiHCl2* + H*", "values": "as above"}]}, "the_precursor_alone": {"about": "One dose and purge of the precursor on the clean face at 400 °C, in rev-vdW-DF2's simulation.", "gases_given_off_less_taken_up_per_nm2": {"SiF4(g)": 7.5, "IrF6(g)": -7.5, "IrF4(g)": 0.46, "IrF5(g)": 0.03}, "left_on_each_nm2": {"F*": 13}, "doubt": "For its gases to leave at 400 °C, the model's crowding has to weaken their binding: IrF4's by at least 2.0 eV. On a real face they may stay, or react in another way.", "one_of_its_routes": "IrF6(g) → Ir(s) + 6 F*", "steps": [{"step": "IrF6(g) → IrF6*", "values": "as above"}, {"step": "IrF6* → IrF5* + F*", "values": "as above"}, {"step": "IrF5* → IrF4* + F*", "values": "as above"}, {"step": "IrF4* → IrF3* + F*", "values": "as above"}, {"step": "IrF3* → IrF2* + F*", "values": "as above"}, {"step": "IrF2* → IrF* + F*", "values": "as above"}, {"step": "IrF* → Ir* + F*", "values": "as above"}, {"step": "Ir* → Ir(s)", "values": "as above"}]}, "by_thermodynamics": {"about": "Each reactant's most favourable overall reaction by itself or with the film, whatever its rate, among the calculated solids and this network's gases, by rev-vdW-DF2's free energy at 300 °C.", "IrF6": {"reaction": "11/4 IrSi(s) + IrF6(g) → 5/4 Ir3Si(s) + 3/2 SiF4(g)", "electronic energy, and free energy at 200, 300 and 400 °C with each gas at 1 bar, in eV": {"rev-vdW-DF2": [-11.57, -11.83, -11.89, -11.94], "r²SCAN+rVV10": [-11.94, -12.2, -12.26, -12.31], "optB88-vdW": [-11.6, -11.85, -11.91, -11.96], "RPBE": [-11.08, -11.34, -11.39, -11.45]}, "agreement": "The functionals agree on the sign at 300 °C, where they differ by up to 0.87 eV, or 7% of its mean size."}, "SiH2Cl2": {"reaction": "2 IrSi(s) + SiH2Cl2(g) → 1/2 Ir4Si5(s) + 1/2 SiCl4(g) + H2(g)", "electronic energy, and free energy at 200, 300 and 400 °C with each gas at 1 bar, in eV": {"rev-vdW-DF2": [-0.34, -0.47, -0.5], "r²SCAN+rVV10": [-0.38, -0.51, -0.53, -0.55], "optB88-vdW": [-0.29, -0.42, -0.44, -0.46], "RPBE": [-0.22, -0.35, -0.37, -0.39]}}}, "decomposition_in_the_gas": {"method": "Single points in Gaussian bases in our DFT code, on PBE0-D3(BJ) structures, for the single steps that a search with the learned potential OrbMol-v2 found likeliest. Saddles have transition-state theory's rates, and bonds that break without one a ceiling, from rejoining at every collision. The rates are for 10 Pa of the vapour in 100 Pa of N2, and are forward ones alone, so less is lost where the products rejoin. Surfaces, chains and routes of several steps aren't counted, and can be far faster. Against 5 measured rates of silanes' and aluminium alkyls' eliminations at high pressure, the rates were off by a mean factor of 18.1 in ωB97M-V, 19.8 in PBE0-D3(BJ) and 86.0 in r²SCAN-D4. As free-energy barriers, in ωB97M-V, 8 differences between them of over 0.2 eV (0.68 on average) were 29% off, and 100% had the right sign. So ωB97M-V missed our pass mark (tenfold, with differences under 50% off and 85% right in sign). No transition metal's rate was checked, nor the slowing at low pressure. These rates aren't in the simulation.", "IrF6": {"fastest_at_400_°C": "IrF6 → IrF5 + F", "log10 of a ceiling on the calculated channels' forward rate per second at 200, 300 and 400 °C": {"ωB97M-V": [-12.5, -7.4, -4.0], "PBE0-D3(BJ)": [-14.9, -9.2, -5.4], "r²SCAN-D4": [-21.1, -14.2, -9.4], "ωB97M(2)": [-13.8, -8.3, -4.7], "CCSD(T)": [-13.4, -8.0, -4.5]}}, "SiH2Cl2": {"fastest_at_400_°C": "SiH2Cl2 → SiHCl + HCl", "log10 of the calculated channels' forward rate per second at 200, 300 and 400 °C": {"ωB97M-V": [-18.9, -13.3, -9.4], "PBE0-D3(BJ)": [-17.4, -12.1, -8.4], "r²SCAN-D4": [-18.2, -12.7, -8.9], "ωB97M(2)": [-19.7, -14.0, -10.0], "CCSD(T)": [-19.3, -13.6, -9.7]}}}}, "simulated_growth": {"about": "Simulated every 25 °C. Growth is the metal's atoms a nm² in the last cycle, and counts from 0.15. It's unlimited, as in chemical vapour deposition, if it's over 30 or if a dose of the precursor by itself still deposits over a quarter as much after 200 to 1,900 s of it, on the shared steps, which lack any traps or routes that this cycle's add. That deposit may then still be changing, by tenfold or more. What one reactant deposits otherwise is named at about that share, and etching is a net loss of the metal. Such rates assume an endless supply of gas. Self-limited growth needn't be saturated, since the cycle may clear the residues that stop a reactant by itself. A window is where growth is self-limited, the metal's share of the deposit is within 9 at.% of the film's, the precursor doesn't go on depositing with its residues, and no foreign solid is named. One is named only if it's favoured at the end of every dose (in unlimited growth, of the precursor's), among the elements and the incomplete set of compounds, nearly all binary, that were calculated. The face also has to hold over one atom a nm² of each of its foreign elements, even if only in whole ligands, so a solid may be favoured within a window too. Of several, the one that gains most for each of its atoms is named, though another may be more stable. Where the cycles swing, and no solid passes that test in all of them, one that passes it in over half of them is named. All four functionals put every checked deposition from a halide, a carbonyl or RuO4 too far uphill, by about half of its enthalpy's mean size, so a lack of growth, or etching, may be false even where they agree.", "doubt": "At 425 °C in rev-vdW-DF2; 500 °C in r²SCAN+rVV10; 425 °C in optB88-vdW; 600 to 650 °C in RPBE the deposit's ratio of Si to Ir is over an eighth off 1, so some or all of it is another silicide or the metal, though it counts as IrSi. At 475 °C in r²SCAN+rVV10 the cycles don't settle, but swing, and their mean is given. Such swings need the model's uniform layer, and may not be real. In rev-vdW-DF2 at 400 °C a dose converts or removes nearly all of the main solid in the one layer within reach, so with a deeper reach it might go on. Near or below the simulated amounts of F*, DFT's layers rebuild the face or react, so their saturation is unsure, and a real face may go on reacting.", "rev-vdW-DF2": {"°C": [100, 150, 200, 250, 300, 350, 400], "Ir in a cycle": [0, 0, 0, 0, 0, 0, 1.3], "Si in a cycle": [0, 0, 0, 0, 0, 0, 0.47], "Ir from the precursor alone": [0, 0, 0, 0, 0, 0, 0], "earlier_cycles_that_did_grow_where_the_last_doesn't,_if_ten_or_more": {"225 °C": 16, "250 °C": 11}, "at_350_°C_where_the_cycles_give_no_growth": {"left_on_each_nm2": {"F*": 13, "Cl*": 7.7}}}, "r²SCAN+rVV10": {"°C": [100, 150, 200, 250, 300, 350, 400], "Ir in a cycle": [0, 0, 0, 0, 0, 0, 0], "Si in a cycle": [0, 0, 0, 0, 0, 0, 0], "Ir from the precursor alone": [0, 0, 0, 0, 0, 0, 0], "where_the_layer_swings_from_cycle_to_cycle_so_that_the_last_ones'_mean_is_given": "475 to 500 °C", "at_400_°C_where_the_cycles_give_no_growth": {"left_on_each_nm2": {"F*": 13, "Cl*": 8.2}, "most_limiting_step": "SiH2Cl2* → SiHCl2* + H*, in the dose and purge of SiH2Cl2. Its barrier on the bare face is 0.01 eV. Made ten times faster both ways, it raises the growth a few cycles later from 1.2e-05 to 0.31, the most of 8 tried that pile up no residue. Over the last 20 of 200 more cycles the mean growth is 0.29 with that haste, and 7.2e-06 without."}}, "optB88-vdW": {"°C": [100, 150, 200, 250, 300, 350, 400], "Ir in a cycle": [0, 0, 0, 0, 0, 0, 1.3], "Si in a cycle": [0, 0, 0, 0, 0, 0, 0.63], "Ir from the precursor alone": [0, 0, 0, 0, 0, 0, 0], "earlier_cycles_that_did_grow_where_the_last_doesn't,_if_ten_or_more": {"250 °C": 12, "275 °C": 35, "300 °C": 29, "325 °C": 23, "350 °C": 19}, "where_the_layer_swings_from_cycle_to_cycle_so_that_the_last_ones'_mean_is_given": "400 °C", "at_350_°C_where_the_cycles_give_no_growth": {"left_on_each_nm2": {"F*": 13, "Cl*": 8.1}}}, "RPBE": {"°C": [100, 150, 200, 250, 300, 350, 400], "Ir in a cycle": [0, 0, 0, 0, 0, 0, 0], "Si in a cycle": [0, 0, 0, 0, 0, 0, 0], "Ir from the precursor alone": [0, 0, 0, 0, 0, 0, 0], "at_400_°C_where_the_cycles_give_no_growth": {"left_on_each_nm2": {"F*": 13, "Cl*": 5.1}}}, "rev-vdW-DF2, if every adsorbate crowds every other": {"50 to 450 °C": "no growth of IrSi", "475 to 625 °C": "self-limited growth, off the film's composition; a dose converts or removes nearly all of the main solid within reach, so the amounts may depend on that assumed depth", "650 °C": "no growth of IrSi"}, "rev-vdW-DF2, if a metal atom can join or leave the film with one halogen, as at a kink": {"50 to 350 °C": "no growth of IrSi", "375 °C": "self-limited growth, off the film's composition", "400 °C": "self-limited growth, off the film's composition; a dose converts or removes nearly all of the main solid within reach, so the amounts may depend on that assumed depth", "425 °C": "self-limited growth; a dose converts or removes nearly all of the main solid within reach, so the amounts may depend on that assumed depth", "450 to 650 °C": "self-limited growth, off the film's composition; a dose converts or removes nearly all of the main solid within reach, so the amounts may depend on that assumed depth"}}, "one_simulated_cycle": {"about": "Cycle 100 of rev-vdW-DF2's simulation at 400 °C, on each nm². Only the largest amounts are given.", "doses": [{"dose": "IrF6", "gases_given_off_less_taken_up": {"IrF6(g)": -9.3, "IrF4(g)": 8.0, "SiF4(g)": 4.0, "IrF5(g)": 0.039}, "left_after_its_purge": {"F*": 13, "Cl*": 5.1}, "change_in_solids": {"Ir(s)": 12, "Ir3Si(s)": -3.4, "IrSi(s)": -0.48, "Ir2Si(s)": -0.11}}, {"dose": "SiH2Cl2", "gases_given_off_less_taken_up": {"HCl(g)": 12, "SiH2Cl2(g)": -6.7, "SiF4(g)": 1.8, "HF(g)": 0.79, "SiCl2(g)": 0.4, "H2(g)": 0.0082, "SiF2(g)": 0.0051}, "left_after_its_purge": {"Cl*": 5.1, "F*": 5.1}, "change_in_solids": {"Ir(s)": -12, "Ir3Si(s)": 3.8, "IrSi(s)": 0.54, "Ir2Si(s)": 0.13}}]}, "simulated_window_up_to_400_°C": {"rev-vdW-DF2": "none", "r²SCAN+rVV10": "none", "optB88-vdW": "none", "RPBE": "none", "agreement": "No functional has one.", "rev-vdW-DF2, if every adsorbate crowds every other": "none", "rev-vdW-DF2, if the steps whose tops weren't found have no barrier": "none", "rev-vdW-DF2, if a metal atom can join or leave the film with one halogen, as at a kink": "none", "self-limited growth, without the window's other conditions": {"rev-vdW-DF2": "375 to 400 °C", "r²SCAN+rVV10": "none", "optB88-vdW": "375 to 400 °C", "RPBE": "none"}}}